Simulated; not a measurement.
{"formula": "Na2BiSbS4", "space_group": "P2/m", "property": "refractive index and optical absorption", "method": {"name": "r²SCAN with spin–orbit coupling, by independent particles, with the shift that would give HSE06's gap without the coupling, and without excitons, local fields or phonons", "program": "dft", "known_error": "In our tests it missed 15 measured gaps of compounds of Tl, Pb or Bi by 0.4 eV on average, mostly too low, and eight refractive indices were 4% too high."}, "notes": ["Each transition is smeared by 0.1 eV, which limits how well an onset is placed.", "The remaining notes are on the crystal's structure and ground state.", "Without spin–orbit coupling, the gap in r²SCAN of a compound of Pb, Bi or Po can be far wider than the real one, as it is in PbTe and Bi₂Te₃.", "With spin–orbit coupling a gap in r²SCAN is usually too narrow, so it needn't be nearer the real one than the gap without."], "caution": "Some of these results are doubtful; see the notes after them.", "structure": {"cell": {"a": 6.934, "b": 4.004, "c": 7.12, "beta": 108.96}, "sites": [["Na", "1a", 0, 0, 0], ["Na", "1e", 0.5, 0.5, 0], ["Bi", "1f", 0, 0.5, 0.5], ["Sb", "1g", 0.5, 0, 0.5], ["S", "2m", 0.2512, 0, 0.7377], ["S", "2n", 0.2602, 0.5, 0.2653]], "relaxed_in": "r²SCAN", "starting_structure": "a calculated one from the Alexandria database"}, "values": {"refractive_index_at_long_wavelengths": 3.06, "electronic_permittivity": 9.35, "refractive_index_at_589_nm": 3.78, "refractive_index_at_589_nm_by_polarisation": {"perpendicular to the ab plane": 3.23, "along b": 4.0, "along a": 4.05}, "birefringence_at_long_wavelengths": 0.311, "birefringence_at_589_nm": 0.818, "abbe_number": null, "onset_of_direct_absorption_at_1_per_μm_eV": 1.71, "onset_above_band_gap_eV": 0.36, "onset_of_direct_absorption_at_10_per_μm_eV": 2.14, "direct_absorption_at_589_nm_per_μm": 8.3, "efficiency_of_an_ideal_solar_cell_0.5_μm_thick_by_direct_absorption_percent": 21.6}, "ground_state": {"method": "r²SCAN", "program": "dft", "energy_above_hull_meV_per_atom": 34, "magnetic_order": "none"}, "notes_on_the_results": {"notes": ["Every transition is moved up by 0.31 eV, which without the coupling would make the least direct gap 1.93 eV, as in HSE06. The coupling narrows r²SCAN's least direct gap by 0.32 eV, to 1.29 eV, which the shift makes 1.61 eV. It narrows r²SCAN's band gap by 0.30 eV, and the same change turns the 1.66 eV in HSE06 into 1.36 eV.", "The absorption at 589 nm is rough: near that height above the edge, a sum on this k-mesh without the coupling is up to 60% off the converged absorption. The absorption that is given below without the coupling is the converged one.", "Some polarisation reaches 1 per μm at 1.67 eV, and at 1.75 eV all of them do, a spread of 0.09 eV. The first polarisation lies at 4° from c and the last along b, 90° apart.", "Up to 9 eV, the mean ε₂, smoothed by 0.1 eV, has peaks of 3.7 at 2.3 eV, 16 at 3.6 eV and 13 at 4.8 eV.", "Light of 589 nm lies above the direct gap, so the index there is the real part of a complex one, which we haven't tested and which can change fast with the wavelength. The mean index rises by 0.1497 from 656 to 486 nm, for an Abbe number of 18.5, which doesn't count, since the crystal absorbs at or near those wavelengths.", "Sunlight (AM1.5G) offers 34.5 mA/cm² above the band gap of 1.36 eV, of which a film 500 nm thick on a mirror, with no reflection at its front, absorbs 22.4 by direct transitions. With only the radiative loss of a perfect absorber with that gap, a film's efficiency would be 21.6%.", "Without the coupling, by the same functional and shift, absorption would reach 1 per μm at 2.20 eV, which is 0.54 eV above its band gap of 1.66 eV; the spread between polarisations would be 0.32 eV; at 589 nm the absorption would be 0.71 per μm and the index 3.45; a film's efficiency would be 15.4%."]}, "run_times": {"this_property": ["r²SCAN single point (8 atoms, 54 k-points): 7 s on 4 vCPUs (Intel Xeon).", "HSE06 single point with band energies (8 atoms, 80 k-points, bands at 4 k-points): 20 s on 16 vCPUs (Intel Xeon).", "r²SCAN+SOC single point with band energies (8 atoms, 54 k-points, with a search for the band edges over many further k-points): 9 s on 16 vCPUs (Intel Xeon).", "r²SCAN+SOC single point with independent-particle optics (8 atoms, 96 k-points, 2,592-point k-mesh for the optics, 144 bands): 2.5 min on 16 vCPUs (AMD EPYC).", "r²SCAN single point with independent-particle optics (8 atoms, 96 k-points, 2,592-point k-mesh for the optics, 72 bands): 35 s on 16 vCPUs (Intel Xeon).", "r²SCAN single point with independent-particle optics (8 atoms, 100 k-points, 50-point k-mesh for the optics, 72 bands, k·p interpolation between the k-points): 48 s on 4 vCPUs (Intel Xeon).", "Together these used 61 vCPU-minutes."]}}